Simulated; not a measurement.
{"material": "Si₀.₈₄₃₇₅Ge₀.₁₅₆₂₅/Ge on Si₀.₈₄₃₇₅Ge₀.₁₅₆₂₅(001)", "family": "junctions of silicon, germanium and tin", "design": {"substrate": "Si0.84375Ge0.15625", "face": "001", "first": "Si0.84375Ge0.15625", "second": "Ge"}, "junction": "Si₀.₈₄₃₇₅Ge₀.₁₅₆₂₅/Ge on Si₀.₈₄₃₇₅Ge₀.₁₅₆₂₅(001)", "substrate": "Si0.84375Ge0.15625", "face": "001", "method": "VASP. Each layer is strained to the substrate's lattice and relaxed in r²SCAN+rVV10. Its band edges are HSE06's, plus the shift that spin–orbit coupling gives the valence edge in r²SCAN. A superlattice of the two, relaxed in r²SCAN, lines them up. An alloy's conduction edge is the centre of its lowest unfolded valley. Its valence edge comes from the centre of its cell's three top levels, split again by the standard three-band formula, with its parents' calculated splitting under this strain and the cell's own strength of spin–orbit coupling.", "check_against_measurements": {"summary": "Against 19 measured junctions on (001), the barrier for holes missed by 0.10 eV on average, which passed narrowly. Most were measured by only one laboratory each, 17 have pure silicon as one side, and only three differ in tin, by up to 10%. The four barriers for electrons all join silicon to alloys with at most 35% germanium, so those in germanium-rich or tin alloys are unchecked, as are junctions of germanium with its tin alloys, the (110) face and the gaps.", "properties": {"barrier for holes": {"bar": "met", "least_change_taken_as_resolved": "0.2 eV"}, "barrier for electrons": {"bar": "missed, with only four measured junctions against the six needed, though those were 0.05 eV off on average", "least_change_taken_as_resolved": "0.2 eV"}}}, "limits": "The atoms are at rest and the interfaces abrupt. Each layer is taken as coherent and uniform, whether or not it could be grown so. This method's gaps are mostly too small, by up to about 0.3 eV in cubic III–V compounds, 0.5 in cubic II–VI ones and 0.9 in ZnO, so it can close a narrow gap that is really open. Against the centre of the top levels in cells of 256 atoms, in r²SCAN without spin–orbit coupling, an alloy's valence edge was mostly within 0.04 eV, but up to 0.12 too low in alloys of very unlike anions, whose highest, partly localised level lay up to 0.18 above it. The small cell also mixes the valleys, so the conduction edge can lie 0.3 eV above the cell's lowest level, and is then uncertain by about 0.1.", "definition": "A barrier is the step in energy that a carrier meets in passing from the first layer into the second, as the mean of the superlattice's two interfaces. For electrons it is the second layer's conduction edge less the first's, and for holes the first layer's valence edge less the second's.", "barriers_eV": {"HSE06": {"electrons": 0.363, "holes": -0.819}, "HSE06 with spin–orbit coupling": {"electrons": 0.363, "holes": -0.887}}, "alignment_as_calculated": "of type II, with electrons in the first layer and holes in the second, whose edges lie 0.17 eV apart (within the method's error of touching)", "first_layer": {"material": "Si0.84375Ge0.15625", "cell": "one special quasirandom structure of 32 atoms", "unstrained_a_by_Vegards_law_A": 5.466, "mean_strain_in_plane_percent": 0.0, "strain_along_growth_axis_percent": -0.16, "mean_tensile_stress_in_plane_GPa": 0.2, "mean_bond_lengths_A": {"Ge–Ge": 2.432, "Si–Ge": 2.388, "Si–Si": 2.355}, "band_gap_eV": {"HSE06": 1.091, "HSE06 with spin–orbit coupling": 1.061}, "HSE06_valleys_above_conduction_edge_eV": {"Δ": [0.02, 0.02, 0.0], "X": [0.11, 0.1, 0.1], "L": [0.9, 0.9, 0.9, 0.9], "Γ": [2.11]}, "splitting_of_top_two_valence_bands_from_its_parents_under_this_strain_eV": 0.0, "small_cells_own_highest_level_above_the_valence_edge_eV": 0.002, "structure_before_relaxing": {"cell_A": [[7.73, 0.0, 0.0], [0.0, 7.73, 0.0], [0.0, 0.0, 10.932]], "symbols": ["Si", "Si", "Si", "Si", "Si", "Si", "Si", "Si", "Si", "Si", "Si", "Ge", "Si", "Si", "Si", "Ge", "Ge", "Si", "Si", "Si", "Si", "Si", "Si", "Si", "Si", "Ge", "Si", "Si", "Si", "Si", "Si", "Ge"], "positions_A": [[0.0, 0.0, 0.683], [1.933, 0.0, 2.05], [1.933, 1.933, 3.416], [0.0, 1.933, 4.783], [0.0, 0.0, 6.149], [1.933, 0.0, 7.516], [1.933, 1.933, 8.882], [0.0, 1.933, 10.249], [0.0, 3.865, 0.683], [1.933, 3.865, 2.05], [1.933, 5.798, 3.416], [0.0, 5.798, 4.783], [0.0, 3.865, 6.149], [1.933, 3.865, 7.516], [1.933, 5.798, 8.882], [0.0, 5.798, 10.249], [3.865, 0.0, 0.683], [5.798, 0.0, 2.05], [5.798, 1.933, 3.416], [3.865, 1.933, 4.783], [3.865, 0.0, 6.149], [5.798, 0.0, 7.516], [5.798, 1.933, 8.882], [3.865, 1.933, 10.249], [3.865, 3.865, 0.683], [5.798, 3.865, 2.05], [5.798, 5.798, 3.416], [3.865, 5.798, 4.783], [3.865, 3.865, 6.149], [5.798, 3.865, 7.516], [5.798, 5.798, 8.882], [3.865, 5.798, 10.249]]}, "structure_after_relaxing": {"cell_A": [[7.73, 0.0, 0.0], [0.0, 7.73, 0.0], [0.0, 0.0, 10.915]], "symbols": ["Si", "Si", "Si", "Si", "Si", "Si", "Si", "Si", "Si", "Si", "Si", "Ge", "Si", "Si", "Si", "Ge", "Ge", "Si", "Si", "Si", "Si", "Si", "Si", "Si", "Si", "Ge", "Si", "Si", "Si", "Si", "Si", "Ge"], "positions_A": [[0.001, 0.024, 0.702], [1.912, 0.009, 2.072], [1.93, 1.935, 3.426], [0.004, 1.932, 4.787], [0.003, 0.027, 6.16], [1.936, 0.011, 7.499], [1.933, 1.933, 8.864], [0.004, 1.93, 10.23], [0.023, 3.842, 0.681], [1.935, 3.854, 2.05], [1.952, 5.794, 3.396], [0.003, 5.797, 4.786], [-0.0, 3.838, 6.154], [1.932, 3.855, 7.493], [1.928, 5.798, 8.818], [0.003, 5.801, 10.227], [3.865, 0.029, 0.698], [5.819, 0.01, 2.073], [5.801, 1.912, 3.447], [3.862, 1.929, 4.781], [3.862, 0.004, 6.139], [5.794, 0.011, 7.499], [5.798, 1.937, 8.87], [3.861, 1.953, 10.208], [3.841, 3.838, 0.676], [5.795, 3.855, 2.051], [5.778, 5.817, 3.416], [3.861, 5.801, 4.778], [3.865, 3.861, 6.133], [5.798, 3.855, 7.494], [5.802, 5.794, 8.824], [3.862, 5.776, 10.205]]}}, "second_layer": {"material": "Ge", "cell": "four atoms", "unstrained_a_by_Vegards_law_A": 5.65, "mean_strain_in_plane_percent": -3.26, "strain_along_growth_axis_percent": 2.4, "mean_tensile_stress_in_plane_GPa": -5.3, "mean_bond_lengths_A": {"Ge–Ge": 2.414}, "band_gap_eV": {"HSE06": 0.634, "HSE06 with spin–orbit coupling": 0.537}, "HSE06_valleys_above_conduction_edge_eV": {"Δ": [-0.0, -0.0, 0.57], "L": [0.08, 0.08, 0.08, 0.08], "X": [0.23, 0.23, 0.73], "Γ": [0.5]}, "r2SCAN_splitting_of_top_two_valence_bands_eV": 0.154, "structure_before_relaxing": {"cell_A": [[3.865, 0.0, 0.0], [0.0, 3.865, 0.0], [0.0, 0.0, 5.829]], "symbols": ["Ge", "Ge", "Ge", "Ge"], "positions_A": [[0.0, 0.0, 0.729], [1.933, 0.0, 2.186], [1.933, 1.933, 3.643], [0.0, 1.933, 5.1]]}, "structure_after_relaxing": {"cell_A": [[3.865, 0.0, 0.0], [0.0, 3.865, 0.0], [0.0, 0.0, 5.786]], "symbols": ["Ge", "Ge", "Ge", "Ge"], "positions_A": [[-0.0, -0.0, 0.723], [1.933, 0.0, 2.17], [1.933, 1.933, 3.616], [0.0, 1.933, 5.063]]}}, "superlattice_before_relaxing": {"cell_A": [[7.73, 0.0, 0.0], [0.0, 7.73, 0.0], [0.0, 0.0, 33.73]], "symbols": ["Si", "Si", "Si", "Si", "Si", "Si", "Si", "Si", "Si", "Si", "Si", "Ge", "Si", "Si", "Si", "Ge", "Ge", "Si", "Si", "Si", "Si", "Si", "Si", "Si", "Si", "Ge", "Si", "Si", "Si", "Si", "Si", "Ge", "Si", "Si", "Si", "Si", "Si", "Si", "Si", "Ge", "Ge", "Si", "Si", "Si", "Si", "Ge", "Si", "Si", "Ge", "Ge", "Ge", "Ge", "Ge", "Ge", "Ge", "Ge", "Ge", "Ge", "Ge", "Ge", "Ge", "Ge", "Ge", "Ge", "Ge", "Ge", "Ge", "Ge", "Ge", "Ge", "Ge", "Ge", "Ge", "Ge", "Ge", "Ge", "Ge", "Ge", "Ge", "Ge", "Ge", "Ge", "Ge", "Ge", "Ge", "Ge", "Ge", "Ge", "Ge", "Ge", "Ge", "Ge", "Ge", "Ge", "Ge", "Ge"], "positions_A": [[0.001, 0.024, 0.702], [1.912, 0.009, 2.072], [1.93, 1.935, 3.426], [0.004, 1.932, 4.787], [0.003, 0.027, 6.16], [1.936, 0.011, 7.499], [1.933, 1.933, 8.864], [0.004, 1.93, 10.23], [0.023, 3.842, 0.681], [1.935, 3.854, 2.05], [1.952, 5.794, 3.396], [0.003, 5.797, 4.786], [7.73, 3.838, 6.154], [1.932, 3.855, 7.493], [1.928, 5.798, 8.818], [0.003, 5.801, 10.227], [3.865, 0.029, 0.698], [5.819, 0.01, 2.073], [5.801, 1.912, 3.447], [3.862, 1.929, 4.781], [3.862, 0.004, 6.139], [5.794, 0.011, 7.499], [5.798, 1.937, 8.87], [3.861, 1.953, 10.208], [3.841, 3.838, 0.676], [5.795, 3.855, 2.051], [5.778, 5.817, 3.416], [3.861, 5.801, 4.778], [3.865, 3.861, 6.133], [5.798, 3.855, 7.494], [5.802, 5.794, 8.824], [3.862, 5.776, 10.205], [0.001, 0.024, 11.617], [1.912, 0.009, 12.986], [1.93, 1.935, 14.341], [0.004, 1.932, 15.702], [0.023, 3.842, 11.596], [1.935, 3.854, 12.965], [1.952, 5.794, 14.311], [0.003, 5.797, 15.701], [3.865, 0.029, 11.613], [5.819, 0.01, 12.987], [5.801, 1.912, 14.362], [3.862, 1.929, 15.695], [3.841, 3.838, 11.59], [5.795, 3.855, 12.966], [5.778, 5.817, 14.331], [3.861, 5.801, 15.693], [0.0, 0.0, 17.095], [1.933, 0.0, 18.542], [1.933, 1.933, 19.988], [0.0, 1.933, 21.435], [0.0, 0.0, 22.881], [1.933, 0.0, 24.328], [1.933, 1.933, 25.774], [0.0, 1.933, 27.221], [0.0, 0.0, 28.667], [1.933, 0.0, 30.114], [1.933, 1.933, 31.56], [0.0, 1.933, 33.007], [0.0, 3.865, 17.095], [1.933, 3.865, 18.542], [1.933, 5.798, 19.988], [0.0, 5.798, 21.435], [0.0, 3.865, 22.881], [1.933, 3.865, 24.328], [1.933, 5.798, 25.774], [0.0, 5.798, 27.221], [0.0, 3.865, 28.667], [1.933, 3.865, 30.114], [1.933, 5.798, 31.56], [0.0, 5.798, 33.007], [3.865, 0.0, 17.095], [5.798, 0.0, 18.542], [5.798, 1.933, 19.988], [3.865, 1.933, 21.435], [3.865, 0.0, 22.881], [5.798, 0.0, 24.328], [5.798, 1.933, 25.774], [3.865, 1.933, 27.221], [3.865, 0.0, 28.667], [5.798, 0.0, 30.114], [5.798, 1.933, 31.56], [3.865, 1.933, 33.007], [3.865, 3.865, 17.095], [5.798, 3.865, 18.542], [5.798, 5.798, 19.988], [3.865, 5.798, 21.435], [3.865, 3.865, 22.881], [5.798, 3.865, 24.328], [5.798, 5.798, 25.774], [3.865, 5.798, 27.221], [3.865, 3.865, 28.667], [5.798, 3.865, 30.114], [5.798, 5.798, 31.56], [3.865, 5.798, 33.007]]}, "superlattice_after_relaxing": {"cell_A": [[7.73, 0.0, 0.0], [0.0, 7.73, 0.0], [0.0, 0.0, 33.73]], "symbols": ["Si", "Si", "Si", "Si", "Si", "Si", "Si", "Si", "Si", "Si", "Si", "Ge", "Si", "Si", "Si", "Ge", "Ge", "Si", "Si", "Si", "Si", "Si", "Si", "Si", "Si", "Ge", "Si", "Si", "Si", "Si", "Si", "Ge", "Si", "Si", "Si", "Si", "Si", "Si", "Si", "Ge", "Ge", "Si", "Si", "Si", "Si", "Ge", "Si", "Si", "Ge", "Ge", "Ge", "Ge", "Ge", "Ge", "Ge", "Ge", "Ge", "Ge", "Ge", "Ge", "Ge", "Ge", "Ge", "Ge", "Ge", "Ge", "Ge", "Ge", "Ge", "Ge", "Ge", "Ge", "Ge", "Ge", "Ge", "Ge", "Ge", "Ge", "Ge", "Ge", "Ge", "Ge", "Ge", "Ge", "Ge", "Ge", "Ge", "Ge", "Ge", "Ge", "Ge", "Ge", "Ge", "Ge", "Ge", "Ge"], "positions_A": [[0.001, 0.0, 0.712], [1.91, 0.003, 2.078], [1.929, 1.936, 3.424], [0.004, 1.932, 4.785], [0.003, 0.029, 6.16], [1.936, 0.012, 7.496], [1.932, 1.933, 8.861], [0.004, 1.93, 10.224], [0.024, 3.865, 0.69], [1.936, 3.861, 2.053], [1.953, 5.794, 3.405], [0.003, 5.798, 4.791], [7.73, 3.836, 6.154], [1.932, 3.854, 7.491], [1.927, 5.798, 8.813], [0.003, 5.801, 10.223], [3.865, 0.006, 0.709], [5.82, 0.004, 2.079], [5.801, 1.913, 3.445], [3.862, 1.929, 4.779], [3.861, 0.006, 6.138], [5.794, 0.012, 7.497], [5.798, 1.937, 8.866], [3.861, 1.953, 10.202], [3.84, 3.861, 0.681], [5.794, 3.862, 2.054], [5.777, 5.817, 3.426], [3.861, 5.801, 4.784], [3.865, 3.86, 6.133], [5.797, 3.854, 7.491], [5.802, 5.795, 8.819], [3.861, 5.776, 10.199], [0.001, 0.025, 11.611], [1.911, 0.012, 12.978], [1.929, 1.935, 14.335], [0.005, 1.934, 15.691], [0.024, 3.84, 11.589], [1.935, 3.851, 12.955], [1.955, 5.793, 14.294], [0.004, 5.796, 15.675], [3.865, 0.03, 11.607], [5.819, 0.013, 12.98], [5.801, 1.913, 14.357], [3.861, 1.928, 15.682], [3.841, 3.837, 11.583], [5.794, 3.852, 12.957], [5.775, 5.817, 14.316], [3.86, 5.802, 15.67], [0.006, 0.024, 17.102], [1.939, 0.002, 18.546], [1.938, 1.933, 19.991], [-0.0, 1.933, 21.432], [-0.0, -0.001, 22.88], [1.932, -0.0, 24.33], [1.933, 1.932, 25.778], [-0.001, 1.931, 27.224], [-0.002, -0.0, 28.673], [1.931, -0.002, 30.118], [1.925, 1.931, 31.562], [0.004, 1.929, 33.034], [0.0, 3.841, 17.104], [1.94, 3.862, 18.54], [1.935, 5.796, 19.986], [-0.0, 5.797, 21.431], [-0.0, 3.865, 22.881], [1.932, 3.865, 24.33], [1.933, 5.798, 25.778], [-0.001, 5.799, 27.224], [-0.0, 3.865, 28.669], [1.928, 3.867, 30.12], [1.927, 5.8, 31.568], [0.004, 5.801, 33.035], [3.859, -0.002, 17.078], [5.792, 0.002, 18.537], [5.793, 1.932, 19.988], [3.866, 1.932, 21.44], [3.865, -0.002, 22.883], [5.798, -0.0, 24.33], [5.797, 1.932, 25.777], [3.866, 1.932, 27.227], [3.867, 0.0, 28.676], [5.8, -0.002, 30.127], [5.805, 1.936, 31.57], [3.861, 1.955, 33.001], [3.865, 3.867, 17.07], [5.79, 3.862, 18.539], [5.796, 5.798, 19.983], [3.866, 5.797, 21.434], [3.866, 3.866, 22.884], [5.798, 3.865, 24.33], [5.797, 5.797, 25.777], [3.866, 5.798, 27.227], [3.865, 3.865, 28.677], [5.803, 3.867, 30.121], [5.803, 5.794, 31.577], [3.861, 5.778, 33.012]]}, "run_times": ["r²SCAN+rVV10 relaxation of a strained layer in VASP, 2 runs (4 to 32 atoms): 249 to 891 s each on 16 vCPUs (AMD EPYC, Intel Xeon).", "r²SCAN and HSE06 levels of a strained layer in VASP, 2 runs (4 to 32 atoms): 257 to 804 s each on 16 vCPUs (AMD EPYC).", "r²SCAN levels of a strained layer, without and with spin–orbit coupling, in VASP, 2 runs (4 to 32 atoms): 70 to 417 s each on 16 vCPUs (AMD EPYC).", "r²SCAN relaxation of the superlattice in VASP (96 atoms): 853 s on 60 vCPUs (AMD EPYC)."]}